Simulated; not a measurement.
{"step": "Al(CH3)3I* → Al(CH3)3* + I*", "face": "γ-TiAl(110)", "about": "Part of a network of reactions for the thermal atomic layer deposition of TiAl on itself. The slab was cut from the crystal at rev-vdW-DF2's lattice (a = 2.808, c = 4.064 Å), and is 8.4 Å thick, with its lowest 57% of atoms held and Al outermost. Its indices are those of the usual four-atom cell, whose a is √2 times that one. In rev-vdW-DF2 it had the lowest surface energy, by only 1 to 3%, of 8 endings of 5 low-index faces that aren't polar, each in its smallest cell, at chemical potentials midway between those of the film's equilibria with its two neighbouring solids. In rev-vdW-DF2's tests of this slab with Cl, CO and an adatom, a finer k-mesh than the energies' moved an energy of adsorption by up to 0.02 eV (1.3%), a wider cell (where the site was the same) by 0.02 eV (1.4%), and more held layers by 0.09 eV (6.0%), where the percentages are of those energies' mean size. The film is taken to be this form of the crystal, though it may grow in another, or be amorphous. The clean slab has no moment in rev-vdW-DF2, but r²SCAN+rVV10 has a magnetic state that is 5 meV an atom lower, which isn't used.", "method": "Plane-wave PAW DFT in our DFT code. rev-vdW-DF2 made the structures and vibrations, from starts that learned potentials proposed, and r²SCAN+rVV10, optB88-vdW and RPBE are single points on those structures. optB88-vdW is close kin to rev-vdW-DF2, so their agreement shows little, and RPBE has no dispersion, so it binds large fragments too weakly. A star marks what is adsorbed. Each fragment is alone in its cell on a clean face, where a film that grows is crowded and rough. Energies are electronic, with no zero-point energy unless they say so. The slab is Al48Ti36, with its lowest 48 atoms held, in a cell of 1.37 nm² by 27.5 Å, with a dipole correction. Its k-mesh is 2×2 shifted for structures and 3×3 for energies, which are extrapolated from a Gaussian smearing of 0.2 eV. Each energy had a search for lower electronic states. rev-vdW-DF2's also tested for a magnet, and the other methods have spin only where it found one. Wavenumbers are with the slab held still, so by the reduced mass the stretch of a bond to one of its atoms is too low, by up to about half where that atom is much the lighter. Reactants and products are each at their lowest found, and apart, from runs that aren't among those timed here. For a metal complex that any cycle doses, a whole silane, H2, O2, O3 and N2O, that is only among the forms in which it lands from the gas. Atoms count as bonded within 1.22 times the sum of their covalent radii plus 0.1 Å, and hollows of different stacking aren't told apart.", "search": "The learned potential PET-MAD began 36 scans and 80 guesses with the bonds half made, and refined the lowest, which it also tried at 24 other places. Another learned potential climbed from 32 copies of the lowest tops. DFT tried 4 of the lowest paths, and a lower one may exist. Moves between sites and conformers are taken to be faster than the step. One calculator jumped between all these structures, which is the likely cause of any warning on its trajectory's energy.", "known_errors": ["Against 15 barriers of small molecules on Ru, Rh, Ir and NiAl, derived from measurements (three are those of functionals that match molecular beams, one of them RPBE), the mean absolute error was 0.41 eV (46% of the mean size) in rev-vdW-DF2, 0.50 (55%) in r²SCAN+rVV10, 0.35 (39%) in optB88-vdW and 0.16 (18%) in RPBE. On average rev-vdW-DF2 put the 7 from the gas 0.56 eV (77%) too low, the 5 splittings on the surface 0.29 eV (31%) too low and the 3 recombinations 0.28 eV (22%) too high. In rev-vdW-DF2, 29 differences between them of over 0.2 eV (0.87 on average) were 58% off, and 86% had the right sign. So rev-vdW-DF2 missed our pass mark (0.2 eV and 25%, with differences under 50% off and 85% right in sign). RPBE met it. Trends between faces are barely tested. No measured case had a halogen, a precursor or a large ligand, or was on Mo or a silicide.", "In all 26 whole reactions that were checked against tabulated enthalpies (of metal halides, carbonyls and RuO₄), all four methods put the way from the gaseous precursor to the film too far uphill, by a mean 1.6 to 1.9 eV a molecule (47% to 57% of the mean size). Their spread doesn't show this error, and how it's shared among the steps is unknown.", "A random 162 steps were searched again on PET-MAD alone, about three times as hard and from another seed. In rev-vdW-DF2 its top was over 0.1 eV lower (about 14% of a typical barrier) in 24, and that much higher in 11. Only 10 of the lower ones were converged saddles that lead to the products, and those were at most 0.5 eV lower.", "As a test of the program alone, VASP made r²SCAN+rVV10 single points on the same structures for 1099 steps of smaller fragments without spin. Its barriers differed from our DFT code's by a mean 0.004 eV (0.6% of their mean size), and by at most 0.03."], "outcome": "On the lowest proposed path DFT couldn't converge this step's saddle, so the barrier is only an estimate, which may be too high or too low. The top is no stationary point: DFT relaxed it with its reacting coordinates held where PET-MAD's path was highest, and with springs on any other bond within the adsorbate that was about to part. ", "reaction_energy_eV": {"rev-vdW-DF2": -0.34, "r²SCAN+rVV10": -0.47, "optB88-vdW": -0.21, "RPBE": -0.07, "range": "0.40 eV, 147% of their mean size (0.26 eV without RPBE)", "signs": "agree"}, "in_rev-vdW-DF2": {"apart": {"Al(CH3)3I*": "C to 1 Al; I to 1 Al", "Al(CH3)3*": "Al to 4 Al and 1 Ti; C to 1 Al (×2)", "I*": "I to 2 Al"}, "at_the_top": {"bonds_to_the_slab_Å": {"I14–Al(s)": [2.79, 2.85]}, "own_bonds_Å": {"Al1–C2": 1.96, "Al1–C6": 1.97, "Al1–C10": 1.97}, "bader_charge_e": -0.77, "bader_charges_e": {"Al1": 2.25, "C2": -0.73, "C6": -0.74, "C10": -0.73, "I14": -0.71}, "work_function_eV": {"clean": 4.29, "with_it": 4.42}, "largest_move_of_a_slab_atom_Å": 0.09, "wavenumbers_cm-1": "12i 20 26 29 38 44 53 66 72 99 103 112 166 169 175 503 526 553 574 623 633 689 728 735 1157 1170 1185 1384 1389 1391 1398 1402 1406 2907 2908 2925 2969 2970 2984 2986 2993 3016", "structure_Å": "Al1 0.00 0.00 4.09; C2 -0.75 1.15 5.49; H3 -1.82 1.38 5.31; H4 -0.69 0.64 6.46; H5 -0.22 2.11 5.59; C6 -1.03 -1.58 3.51; H7 -1.96 -1.32 2.96; H8 -0.45 -2.26 2.88; H9 -1.36 -2.15 4.40; C10 1.83 0.28 3.41; H11 2.22 -0.62 2.90; H12 2.54 0.57 4.20; H13 1.82 1.10 2.67; I14 -1.04 3.63 2.49; Al(s) -0.99 2.24 0.07; Al(s) -0.98 5.13 0.07"}}, "run_times": ["a search for a fragment's poses with the learned potential PET-MAD (98 atoms): 568 s on 16 vCPUs (AMD EPYC).", "a search for a step's saddles with the learned potential PET-MAD (98 atoms): 3,892 s on 16 vCPUs (AMD EPYC).", "rev-vdW-DF2 search for a saddle and its ends in our DFT code, with the learned potential PET-MAD choosing the steps (98 atoms): 1,984 s on 16 vCPUs (AMD EPYC).", "rev-vdW-DF2 relaxation of a slab in our DFT code (84 atoms): 24 s on 16 vCPUs (AMD EPYC).", "rev-vdW-DF2 single point on a slab in our DFT code, with a search for lower electronic states, 3 runs (84 to 98 atoms): 22 to 725 s each on 16 vCPUs (AMD EPYC, Intel Xeon).", "r²SCAN+rVV10 single point on a slab in our DFT code, with a search for lower electronic states, 2 runs (84 to 98 atoms): 122 to 189 s each on 16 vCPUs (AMD EPYC).", "optB88-vdW single point on a slab in our DFT code, with a search for lower electronic states, 2 runs (84 to 98 atoms): 37 to 102 s each on 16 vCPUs (AMD EPYC, Intel Xeon).", "RPBE single point on a slab in our DFT code, with a search for lower electronic states, 2 runs (84 to 98 atoms): 27 to 66 s each on 16 vCPUs (AMD EPYC).", "searches for saddles and their ends with a learned potential, and not DFT (98 atoms): 16 s on one shared H100.", "rev-vdW-DF2 force constants of an adsorbate by finite differences in our DFT code, 3 runs (98 atoms): 380 to 1,685 s each on 16 vCPUs (AMD EPYC, Intel Xeon)."]}